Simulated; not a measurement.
{"material": "amorphous As₈Te₆₀S₃₂", "nominal_atomic_percent": {"As": 8.0, "S": 32.0, "Te": 60.0}, "how_its_cells_were_made": "A learned potential (a NEP) cooled 6 melts of about 100 atoms (starting temperature 1200 K) at 0.7 K/ps, under 0.3 GPa, and another, PET-MAD, annealed them. VASP, in r²SCAN+rVV10 without spin, then relaxed each glass's atoms and volume at 0 K. The melts were cooled under a load, which was chosen to bring six trial glasses near their measured densities. So fast a quench leaves more disorder than a real glass has, and the composition may really crystallise or unmix.", "cell": "Number 2 of 6. One cell's values scatter about the glass's.", "atoms_in_the_cell": {"As": 8, "S": 32, "Te": 60}, "structure": {"method": "A learned potential's quench, last relaxed in r²SCAN+rVV10 by our DFT code.", "cubic_cell_side_angstrom": 14.759, "positions_angstrom": {"As": [[13.65, 5.32, 11.99], [13.56, 3.58, 3.72], [8.78, 8.89, 3.66], [12.69, 12.69, 2.76], [6.17, 4.71, 4.19], [10.18, 5.81, 11.9], [5.13, 1.68, 5.92], [2.94, 3.41, 3.9]], "S": [[1.21, 6.26, 5.25], [6.8, 11.1, 11.94], [0.21, 1.82, 3.15], [12.45, 2.33, 6.61], [9.35, 5.48, 6.68], [14.29, 7.26, 11.02], [12.78, 10.44, 2.96], [8.58, 9.2, 7.16], [6.5, 9.11, 4.21], [2.99, 7.92, 2.81], [12.45, 3.97, 1.84], [10.29, 2.89, 11.87], [3.92, 1.34, 4.02], [5.61, 4.95, 12.21], [14.32, 12.94, 1.14], [10.59, 11.42, 12.28], [11.18, 5.3, 9.86], [11.91, 5.73, 13.38], [5.08, 3.97, 6.06], [11.95, 2.22, 4.63], [14.17, 1.26, 14.4], [2.02, 13.81, 13.18], [14.01, 13.26, 4.5], [4.54, 4.38, 2.6], [3.38, 1.59, 7.43], [1.61, 2.91, 2.12], [13.18, 14.26, 0.01], [0.53, 4.8, 6.47], [14.12, 1.1, 6.75], [8.38, 9.94, 1.77], [10.37, 8.12, 11.47], [7.66, 3.04, 3.84]], "Te": [[8.84, 11.84, 5.33], [8.89, 1.1, 6.53], [0.87, 10.75, 5.72], [9.29, 6.41, 2.83], [13.02, 2.24, 10.41], [0.98, 8.63, 1.31], [5.59, 7.53, 5.69], [4.77, 7.41, 1.36], [6.41, 7.19, 12.62], [6.5, 13.67, 0.32], [2.61, 9.27, 7.11], [10.36, 2.0, 14.05], [5.43, 10.02, 0.57], [2.79, 5.69, 9.18], [4.73, 12.74, 6.56], [9.64, 14.25, 4.34], [6.21, 12.99, 3.13], [12.69, 7.55, 7.1], [7.76, 2.94, 14.52], [11.12, 6.09, 5.0], [11.38, 9.82, 0.99], [14.35, 11.35, 12.66], [4.0, 11.42, 2.75], [7.73, 10.73, 9.74], [2.43, 13.06, 5.13], [12.68, 13.41, 6.68], [6.77, 0.09, 12.22], [2.59, 10.54, 9.67], [2.11, 7.89, 13.59], [5.01, 12.73, 11.75], [3.19, 14.6, 0.37], [13.95, 10.82, 9.97], [10.95, 11.31, 9.88], [13.93, 6.04, 1.43], [9.26, 12.82, 0.48], [14.52, 6.03, 8.76], [6.82, 2.43, 9.06], [6.96, 1.52, 1.97], [0.45, 0.8, 12.22], [0.54, 2.19, 8.79], [6.59, 8.44, 8.22], [13.46, 9.09, 13.96], [8.44, 6.5, 14.48], [11.29, 10.99, 6.54], [14.06, 7.59, 4.5], [3.74, 2.36, 14.23], [12.03, 14.32, 9.84], [9.28, 9.07, 13.44], [3.15, 10.43, 13.47], [4.0, 14.38, 8.74], [7.07, 4.9, 10.2], [2.01, 3.68, 11.05], [10.26, 13.93, 12.93], [8.23, 13.69, 8.14], [3.72, 7.73, 10.72], [9.35, 1.05, 9.79], [4.54, 1.84, 11.63], [0.54, 4.92, 14.06], [1.22, 12.94, 9.27], [9.87, 6.93, 8.53]]}}, "density": {"method": "The volume that VASP's r²SCAN+rVV10 gave after the learned potential's quench.", "known_error": "It was about 4% under the measured density in 32 chalcogenide glasses and films.", "g_per_cm3": 4.79}, "thermal_conductivity": {"method": "Calculated by the harmonic theory of Allen and Feldman, in r²SCAN+rVV10 without spin, by our plane-wave PAW DFT code. That relaxed the cell's atoms again at its volume, to 0.003 eV/Å, and found its force constants by perturbation theory, at 300 eV and Γ. They were interpolated to 4×4×4 wavevectors. The long-ranged forces of the Born charges are left out in this cell, where the filled and empty levels at that k-point, which may be a defect's, lie within 0.5 eV, and the levels there are smeared by 0.05 eV. A mode's diffusivity sums its couplings to the others by the heat flux, and we gave that sum's delta function a Gaussian's standard deviation of 0.33 meV, which is four spacings of the lower half of the modes. The modes have Bose–Einstein statistics, and the structure is frozen at every temperature. Anharmonicity, the long free paths of sound waves, any electrons' heat and a film's interfaces are left out.", "known_error": "It usually reads low, and it failed its check on changes. For about 35 chalcogenide glasses and films at room temperature, it gave a median of about 0.75 of the measured value, and 0.6 to 1.15 for eight in ten. Most bulk selenides read about 0.7, as did Ge₂Sb₂Te₅, the best-measured film, while one laboratory's films and two Te-rich glasses mostly read high. It followed the changes among bulk Ge–Ga–Se glasses, but among like tellurides it did worse than assuming none. Other temperatures are unchecked, and many such glasses soften or crystallise below 600 K.", "cautions": ["Some of these results are doubtful; see the notes after them."], "at_300_k_w_per_m_k": 0.149, "along_x_y_and_z_at_300_k_w_per_m_k": [0.14, 0.136, 0.171], "by_temperature_w_per_m_k": {"100 K": 0.14, "150 K": 0.145, "200 K": 0.147, "250 K": 0.148, "300 K": 0.149, "400 K": 0.149, "500 K": 0.149, "600 K": 0.15}, "notes_on_the_results": {"cautions": ["In this cell, some interpolated modes away from Γ are imaginary, and are left out."]}}, "run_times": ["r²SCAN+rVV10 relaxation, perturbation theory and Allen–Feldman sums in our DFT code (100 atoms): 1,097 s on 16 vCPUs (AMD EPYC)."]}